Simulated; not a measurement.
{"film": "amorphous In–Ga–Zn oxide (In:Ga:Zn = 1:4:1)", "defect": "one H in an oxygen vacancy", "method": "Plane-wave PAW DFT in VASP 6.6.1, with the potentials In_d, Ga_d_GW, Zn, O and H, at 450 eV, in a periodic amorphous cell of about 72 metal atoms, made self-consistent at the one k-point (¼, ¼, ¼). Each run begins with a rough one in PBEsol, which in a charged cell gives a BRMIX warning, as it starts from neutral atoms. Every run is a single point at a structure that r²SCAN relaxed in our DFT code, in a cell that a learned potential had quenched. A defect's structure is a minimum from a search about one site. It needn't be the lowest there, nor its charge the stable one. The cell has one defect for about 100 O, and a uniform background cancels any charge. Its O are matched to the perfect film's by the least movement, which also names any vacant site, and a distance from the defect is from the nearest of that site and its H. r²SCAN and LAK are meta-GGAs, and HSE06 is a screened hybrid. A hyperfine coupling, as ESR or ENDOR sees it, is between the cell's one unpaired electron and a nucleus, with the atoms at rest, scalar relativity and no spin–orbit coupling. It has an isotropic (Fermi contact) part and a dipolar one, and its principal values include both. The core's polarisation is included for O, and left out for the metals. The nuclear g-factors are 5.586 for ¹H, −0.758 for ¹⁷O, 1.231 for ¹¹⁵In, 1.344 for ⁶⁹Ga and 0.350 for ⁶⁷Zn, from PySCF's table. An atom's spin is that within its own sphere, so the atoms' spins add up to less than one, and H's small sphere holds only about 37% of a neutral H atom's. The spread is the share of the atoms over which the spin lies, by the participation ratio of their spins' sizes. The pattern's standard deviation is that in field of all the ESR lines together, resolved splittings included, from the couplings of all the cell's In, Ga and H, taken as those isotopes, over all directions, at a g of 2 and in a much greater field. It isn't one line's width, and where one nucleus gives most of it, ESR may see separate lines. In, Ga and Zn count as bonded to O within 2.65, 2.35 and 2.5 Å, and to H within 2.45, 2.2 and 2.25, and H to O within 1.3. Sites with no such form, which can be most of them, give no value. Two sites that lead to one form count once, and a quantity is over those that have it in all its methods.", "film's_making": "The film is modelled by 8 cubic, periodic and stoichiometric cells of 174 atoms, with no surface and no hydrogen of their own. A learned potential cooled each from a melt, at 10 K/ps from 1,900 to 700 K, at no pressure. r²SCAN relaxed the cells to zero pressure, though a cube keeps a shear stress of about 1 GPa, and aged them: it put a vacancy (neutral, and +2) or a proton at each O, or a hydride beside each metal atom, relaxed, undid that and relaxed again, and kept any form that was over 0.04 eV lower with no O–O or metal–metal bond. A wider search can still find lower ones. A sputtered or ALD film isn't made so, and its structure may differ.", "known_errors": "Such a form is almost never the stable one, and many sites have none. Of about 2,100, 99% lay over the mean of the two neighbouring charges in HSE06, and a neutral H atom by 1.7 to 3.2 eV. In eight small radicals in r²SCAN, each element's largest principal values were on average within 3% of those of PySCF with all electrons. In another, whose spin lies in a p orbital of O, r²SCAN's isotropic part there was 50% too large, and HSE06's 4%. At a Zn with spin in its d shell, the core's term that is left out can exceed the isotropic coupling. In six defects' cells in r²SCAN, four k-points moved the largest isotropic coupling by at most 3%, though in three the gap closed, so a larger cell, which wasn't tried, might not hold the electron so. LAK's and HSE06's values are at r²SCAN's structure, and would differ at their own. No second code has repeated a film.", "lab_check": "Against the largest principal values at ten nuclei, of interstitial Zn in ZnSe, H in CaF₂, muonium in MgO and the radicals ZnH, GaO and InO, HSE06's median miss was 5%, with eight within 30%, which passes our bars of 15% and three quarters. r²SCAN's was 5%, and LAK's 6%. But the only Ga and In among them, in GaO and InO, were 46 and 68% too small in HSE06, 30 and 44% in r²SCAN, and 10 and 12% in LAK. We found no measured coupling of a vacancy, or in a film.", "summary_of": "Hyperfine couplings", "density_g/cm³": 5.53, "cells": 8, "the standard deviation of the whole ESR pattern at charge 0 (with one electron trapped on metals), in mT": {"values": 21, "how_many_of_those_are_of_a_form_that": {"is shallow in r²SCAN, and may ionise in a larger cell": 11, "relaxes to another structure in HSE06": 1, "is a separate and much higher structure": 2, "lies over another that a wider search found at its site": 5}, "mean": {"r²SCAN": 208.6, "LAK": 216.6, "HSE06": 221.4}, "standard_deviation": {"r²SCAN": 211.2, "LAK": 223.8, "HSE06": 230.1}, "least": {"r²SCAN": 49.1, "LAK": 49.9, "HSE06": 51.6}}, "¹H's isotropic coupling at an H that isn't a hydroxyl's at charge 0 (with one electron trapped on metals), in MHz": {"values": 21, "how_many_of_those_are_of_a_form_that": {"is shallow in r²SCAN, and may ionise in a larger cell": 11, "relaxes to another structure in HSE06": 1, "is a separate and much higher structure": 2, "lies over another that a wider search found at its site": 5}, "mean": {"r²SCAN": 78, "LAK": 71, "HSE06": 71}, "standard_deviation": {"r²SCAN": 148, "LAK": 139, "HSE06": 138}, "least": {"r²SCAN": -20, "LAK": -43, "HSE06": -23}, "mean_by_the_atom's_neighbours,_or_for_a_hydroxyl's_H_by_its_O's": {"Ga (4 values)": {"r²SCAN": 37, "LAK": 35, "HSE06": 32}, "Ga2 (9 values)": {"r²SCAN": 99, "LAK": 87, "HSE06": 90}, "InGa (3 values)": {"r²SCAN": 55, "LAK": 50, "HSE06": 50}}}, "¹¹⁵In's isotropic coupling at the metal with the most spin at charge 0 (with one electron trapped on metals), in MHz": {"values": 4, "how_many_of_those_are_of_a_form_that": {"is shallow in r²SCAN, and may ionise in a larger cell": 3, "relaxes to another structure in HSE06": 1, "lies over another that a wider search found at its site": 2}, "mean": {"r²SCAN": 6030, "LAK": 6353, "HSE06": 6531}, "standard_deviation": {"r²SCAN": 965, "LAK": 1076, "HSE06": 991}, "least": {"r²SCAN": 5017, "LAK": 5092, "HSE06": 5268}}, "⁶⁹Ga's isotropic coupling at the metal with the most spin at charge 0 (with one electron trapped on metals), in MHz": {"values": 17, "how_many_of_those_are_of_a_form_that": {"is shallow in r²SCAN, and may ionise in a larger cell": 8, "is a separate and much higher structure": 2, "lies over another that a wider search found at its site": 3}, "mean": {"r²SCAN": 2431, "LAK": 2542, "HSE06": 2511}, "standard_deviation": {"r²SCAN": 869, "LAK": 924, "HSE06": 914}, "least": {"r²SCAN": 1175, "LAK": 1219, "HSE06": 1143}, "most": {"r²SCAN": 4287, "LAK": 4472, "HSE06": 4409}, "mean_by_the_atom's_neighbours,_or_for_a_hydroxyl's_H_by_its_O's": {"3 O (10 values)": {"r²SCAN": 2399, "LAK": 2500, "HSE06": 2471}, "3 O and 1 H (3 values)": {"r²SCAN": 2285, "LAK": 2406, "HSE06": 2373}, "4 O (4 values)": {"r²SCAN": 2618, "LAK": 2749, "HSE06": 2713}}}}